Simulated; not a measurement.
{"material": "amorphous SiO₂/largely crystalline HfO₂ with an oxide layer of 50% Ra and 50% Yb", "family": "dipole layers between amorphous silica and largely crystalline hafnia", "design": {"dopant": "Yb", "codopant": "Ra", "share": 50}, "added_cations_1e14_per_cm2": {"Ra": 3.63, "Yb": 3.63}, "method": "Learned potentials made this structure. NEP89 quenched the two films, and PET-MAD relaxed them, and then, with every mass set to 25 u, melted the middle of the stack at 5000 K, held it at 3200 K for 4.5 ps, cooled it to 1400 K in 9 ps and then to 100 K, and relaxed it. r²SCAN in VASP at 420 eV (PAW, Γ point, dipole correction) then relaxed it for up to 12 steps, towards 0.12 eV/Å. Atoms tagged 0 stayed where the potentials put them, and those tagged 2 moved as one body. A threshold shift is the vacuum step of a blank, which is the same stack with a layer of HfO₂, less this stack's. The learned potential is poor for open 4f shells, so it melted Lu in place of Yb, and only the DFT relaxation tells the two apart. There Yb is trivalent, with its 4f electrons held in the core, so their levels are left out of the gap. Our DFT code has no PAW file of Eu, Gd or Yb with 4f in the core, so VASP calculated these cells. The undoped ones are our DFT code's.", "check_against_measurements": "This method missed its check: for six elements, differences between mean shifts were 0.32 V off, where 0.25 was allowed and predicting no change gives 0.44. That supports a large change's direction, and not its size. The other quantities are unchecked. No measured shift was compared for Ra. No measured shift was compared for Yb.", "limits": "There is no silicon channel, gate metal or fixed charge, and the layer was put at the interface by hand. The potentials have no explicit long-range electrostatics. PET-MAD's energies favour large dipoles more than r²SCAN's do, so it probably exaggerates differences between layers. The slab's free faces can set its gap. The melt's height is fixed by an assumed volume for each oxide, which the added thickness mostly repeats.", "note": "This is one small glass. Its step scatters from glass to glass by 0.6 to 1.2 V, depending on the layer, so only the mean of many is a prediction. A state's shares are of its weight inside VASP's PAW spheres, and another division would give other shares.", "zero_of_the_shifts": "The blank only adds HfO₂ to HfO₂, which should shift nothing, yet its vacuum step lies 0.26 ± 0.05 V from that of the stack with no layer, for an unknown cause. So the zero of these shifts is unsure by about that much, and those from the blank were mostly more negative than the measured ones.", "threshold_shift_of_all_cells_V": {"mean": -0.791, "standard_error": 0.085, "cells": 128, "mean_from_the_stack_with_no_layer": -0.526}, "r2SCAN": {"vacuum_step_hafnia_less_silica_eV": -1.828, "slab_gap_eV": 3.345, "highest_filled_state_shares": {"O": 0.89, "Si": 0.0, "Hf": 0.03, "Yb": 0.04, "Ra": 0.03}, "lowest_empty_state_shares": {"O": 0.16, "Si": 0.0, "Hf": 0.83, "Yb": 0.0, "Ra": 0.01}, "threshold_shift_V": 0.538, "largest_force_left_eV_per_angstrom": 0.139, "dopants": {"Ra": {"effective_coordination_number": 5.79, "oxygen_bond_angstrom": 2.8, "share_of_its_oxygens_on_Si": 0.1, "share_of_its_oxygens_on_Hf": 0.95}, "Yb": {"effective_coordination_number": 5.01, "oxygen_bond_angstrom": 2.184, "share_of_its_oxygens_on_Si": 0.62, "share_of_its_oxygens_on_Hf": 0.56}}, "Si_O_Si_bridges": 42, "oxygens_on_one_Si": 12, "O_O_bonds": 0}, "structure_from_the_learned_potentials": {"cell_angstrom": [10.5, 10.5, 30.0], "elements": "O Si O Si O O O Si Si Si Si O O O O O O O Si O O O O O O O O Si Si O O O Si Si Si Si O O O O O Si O Si Si O O Si O O O Si Si Si O O Si O O O O O O O O O O Si Si O O Si O O O Hf Hf O O O O Hf Hf O O Hf O O O Hf Hf O Hf O O O O O O Hf Hf Hf O Hf Hf O O O O O O O O O Hf Hf Hf O O O O Hf Hf O O O Hf O O Hf O Hf Hf O Hf O O O O Hf O O O O Yb O Ra O Ra O O O Yb Ra O O Yb O Ra Yb O O", "tags": "000111001000100001110011001000101100001100001110000111111100111110111110122111221122221221111121112222111211111111122221222222111121212122122222111111111111111111", "positions_angstrom": [[5.39, 8.342, 5.98], [2.246, 3.444, 6.064], [2.34, 6.485, 8.048], [2.736, 9.065, 11.513], [9.168, 5.328, 10.857], [3.376, 6.241, 14.582], [1.194, 2.421, 5.347], [0.856, 8.887, 6.563], [7.821, 4.66, 10.223], [4.861, 2.137, 6.679], [2.404, 6.354, 6.419], [0.125, 1.775, 7.672], [9.934, 9.778, 10.272], [1.341, 10.381, 6.125], [5.27, 7.155, 8.296], [6.27, 3.005, 6.691], [5.158, 4.375, 8.539], [3.053, 3.581, 10.17], [3.197, 2.022, 14.33], [5.298, 6.809, 12.853], [3.773, 2.955, 5.772], [7.704, 4.504, 8.575], [2.745, 7.79, 12.599], [3.436, 5.129, 12.259], [3.962, 6.274, 6.051], [1.108, 8.76, 8.16], [2.542, 8.271, 10.104], [6.443, 4.4, 7.544], [5.823, 9.786, 6.594], [7.312, 9.922, 6.005], [7.603, 0.445, 10.554], [1.628, 7.661, 5.824], [6.349, 7.111, 11.597], [6.991, 5.08, 14.806], [0.986, 2.712, 8.652], [5.941, 8.342, 9.152], [6.418, 5.698, 6.552], [5.719, 9.681, 8.223], [4.775, 1.483, 14.153], [1.467, 10.111, 11.722], [4.353, 1.982, 8.23], [0.433, 1.247, 6.168], [5.031, 0.62, 6.121], [8.786, 10.09, 6.558], [0.417, 0.476, 10.832], [5.378, 7.995, 10.608], [4.026, 9.978, 11.72], [1.553, 7.498, 9.062], [9.752, 8.802, 6.295], [9.444, 0.815, 5.706], [1.853, 4.984, 5.729], [2.624, 3.838, 11.736], [0.184, 5.045, 10.432], [3.704, 6.532, 13.022], [2.814, 2.506, 12.729], [2.604, 0.783, 15.262], [8.255, 1.713, 11.428], [7.358, 1.673, 12.768], [0.121, 3.906, 9.299], [8.699, 10.322, 8.173], [7.574, 8.439, 9.468], [6.704, 5.677, 10.86], [5.799, 4.056, 14.322], [0.636, 6.516, 9.94], [1.213, 1.545, 9.858], [2.088, 3.343, 7.663], [1.072, 4.419, 11.669], [8.434, 9.816, 9.654], [4.472, 3.131, 9.4], [5.271, 2.51, 10.634], [7.956, 3.125, 10.726], [5.295, 6.881, 6.694], [5.668, 5.922, 18.786], [7.772, 0.578, 24.649], [7.444, 9.328, 22.836], [4.869, 6.324, 20.511], [5.848, 3.879, 18.989], [1.02, 7.96, 20.979], [10.213, 0.582, 24.598], [4.915, 9.334, 22.64], [1.525, 8.245, 15.888], [1.485, 10.059, 16.708], [1.082, 4.077, 23.125], [2.521, 4.076, 24.651], [4.962, 7.582, 24.598], [8.918, 5.828, 24.224], [7.854, 6.102, 13.958], [7.772, 4.077, 24.653], [2.195, 2.328, 22.837], [10.29, 2.085, 20.385], [8.449, 5.512, 20.963], [6.077, 6.005, 15.83], [9.037, 3.37, 17.285], [8.068, 3.991, 15.424], [2.522, 0.577, 24.651], [6.389, 9.776, 17.392], [10.242, 0.142, 16.206], [5.266, 2.122, 19.716], [7.444, 2.329, 22.837], [3.666, 5.827, 24.226], [3.667, 9.326, 24.224], [6.332, 4.079, 23.126], [5.243, 3.416, 17.127], [2.418, 9.338, 20.383], [9.909, 9.26, 20.143], [2.194, 9.328, 22.836], [8.854, 9.309, 18.43], [9.084, 7.201, 20.165], [9.706, 4.087, 20.66], [3.322, 5.898, 17.129], [8.509, 8.289, 15.65], [3.479, 9.413, 17.228], [6.65, 4.454, 20.997], [3.582, 0.427, 20.654], [3.599, 2.412, 20.832], [1.081, 0.578, 23.125], [8.918, 2.328, 24.226], [10.213, 4.083, 24.595], [10.167, 2.335, 22.64], [8.922, 0.522, 20.48], [7.773, 7.578, 24.65], [1.082, 7.578, 23.123], [8.917, 9.328, 24.225], [2.522, 7.576, 24.649], [10.166, 9.337, 22.639], [10.166, 5.836, 22.639], [3.409, 7.656, 16.19], [0.922, 0.369, 21.007], [4.043, 4.394, 20.217], [4.361, 4.646, 15.881], [2.194, 5.826, 22.836], [8.314, 10.123, 16.568], [6.332, 7.578, 23.125], [1.149, 9.537, 18.764], [6.331, 0.577, 23.124], [7.965, 1.699, 16.65], [7.445, 5.827, 22.838], [10.213, 7.583, 24.595], [3.62, 7.773, 20.048], [3.667, 2.327, 24.227], [4.917, 2.333, 22.642], [4.962, 4.082, 24.597], [4.963, 0.579, 24.597], [4.916, 5.836, 22.641], [6.928, 2.146, 14.793], [6.419, 7.427, 21.072], [7.87, 6.878, 17.737], [7.416, 8.091, 12.266], [10.446, 6.266, 14.616], [3.004, 3.387, 15.153], [4.816, 8.523, 15.065], [1.711, 3.01, 20.434], [4.956, 10.383, 15.933], [6.32, 10.164, 19.77], [10.272, 2.354, 18.438], [6.931, 10.394, 14.906], [5.332, 1.019, 11.996], [10.087, 5.091, 17.022], [1.391, 5.478, 19.081], [6.863, 8.133, 14.298], [7.823, 4.174, 18.591], [9.842, 1.429, 11.654]]}, "structure_after_r2SCAN": {"cell_angstrom": [10.5, 10.5, 30.0], "elements": "O Si O Si O O O Si Si Si Si O O O O O O O Si O O O O O O O O Si Si O O O Si Si Si Si O O O O O Si O Si Si O O Si O O O Si Si Si O O Si O O O O O O O O O O Si Si O O Si O O O Hf Hf O O O O Hf Hf O O Hf O O O Hf Hf O Hf O O O O O O Hf Hf Hf O Hf Hf O O O O O O O O O Hf Hf Hf O O O O Hf Hf O O O Hf O O Hf O Hf Hf O Hf O O O O Hf O O O O Yb O Ra O Ra O O O Yb Ra O O Yb O Ra Yb O O", "tags": "000111001000100001110011001000101100001100001110000111111100111110111110122111221122221221111121112222111211111111122221222222111121212122122222111111111111111111", "positions_angstrom": [[5.39, 8.342, 5.98], [2.246, 3.444, 6.064], [2.34, 6.485, 8.048], [2.76, 9.117, 11.472], [9.164, 5.372, 10.824], [3.418, 6.37, 14.571], [1.194, 2.421, 5.347], [0.856, 8.887, 6.563], [7.813, 4.714, 10.216], [4.861, 2.137, 6.679], [2.404, 6.354, 6.419], [0.125, 1.775, 7.672], [9.938, 9.799, 10.278], [1.341, 10.381, 6.125], [5.27, 7.155, 8.296], [6.27, 3.005, 6.691], [5.158, 4.375, 8.539], [3.086, 3.616, 10.181], [3.29, 2.213, 14.326], [5.325, 6.894, 12.853], [3.773, 2.955, 5.772], [7.704, 4.504, 8.575], [2.777, 7.885, 12.589], [3.447, 5.25, 12.211], [3.962, 6.274, 6.051], [1.108, 8.76, 8.16], [2.543, 8.28, 10.092], [6.443, 4.4, 7.544], [5.823, 9.786, 6.594], [7.312, 9.922, 6.005], [7.629, 0.494, 10.546], [1.628, 7.661, 5.824], [6.361, 7.202, 11.601], [7.129, 5.264, 14.647], [0.986, 2.712, 8.652], [5.941, 8.342, 9.152], [6.418, 5.698, 6.552], [5.719, 9.681, 8.223], [4.842, 1.635, 14.088], [1.472, 10.126, 11.707], [4.353, 1.982, 8.23], [0.433, 1.247, 6.168], [5.031, 0.62, 6.121], [8.786, 10.09, 6.558], [0.441, 0.499, 10.814], [5.342, 8.014, 10.589], [4.036, 10.061, 11.622], [1.553, 7.498, 9.062], [9.752, 8.802, 6.295], [9.444, 0.815, 5.706], [1.853, 4.984, 5.729], [2.636, 3.942, 11.73], [0.174, 5.067, 10.412], [3.732, 6.627, 13.006], [2.771, 2.676, 12.784], [2.668, 0.985, 15.241], [8.302, 1.781, 11.396], [7.438, 1.785, 12.744], [0.121, 3.906, 9.299], [8.699, 10.322, 8.173], [7.572, 8.452, 9.464], [6.725, 5.768, 10.847], [5.902, 4.245, 14.239], [0.606, 6.54, 9.913], [1.256, 1.544, 9.831], [2.088, 3.343, 7.663], [1.081, 4.496, 11.645], [8.437, 9.83, 9.665], [4.486, 3.123, 9.414], [5.292, 2.478, 10.635], [7.974, 3.175, 10.685], [5.295, 6.881, 6.694], [5.901, 6.115, 18.726], [7.918, 0.855, 24.536], [7.589, 9.605, 22.722], [5.015, 6.563, 20.385], [6.102, 4.098, 18.931], [1.175, 8.239, 20.895], [10.358, 0.86, 24.485], [5.061, 9.611, 22.526], [1.599, 8.446, 15.818], [1.558, 10.267, 16.618], [1.227, 4.355, 23.011], [2.666, 4.353, 24.538], [5.108, 7.859, 24.484], [9.063, 6.105, 24.111], [7.924, 6.263, 13.708], [7.917, 4.355, 24.54], [2.34, 2.605, 22.723], [10.51, 2.313, 20.228], [8.712, 5.735, 20.898], [6.268, 6.242, 15.676], [9.218, 3.565, 17.103], [8.194, 4.185, 15.281], [2.667, 0.854, 24.537], [6.511, 9.991, 17.288], [10.338, 0.291, 16.044], [5.48, 2.334, 19.617], [7.59, 2.606, 22.724], [3.812, 6.104, 24.112], [3.813, 9.603, 24.111], [6.477, 4.356, 23.012], [5.471, 3.668, 17.07], [2.556, 9.581, 20.254], [10.052, 9.508, 19.993], [2.339, 9.605, 22.723], [9.0, 9.513, 18.307], [9.263, 7.414, 20.102], [10.009, 4.333, 20.58], [3.571, 6.137, 17.108], [8.621, 8.498, 15.498], [3.547, 9.593, 17.166], [6.907, 4.676, 20.923], [3.768, 0.627, 20.559], [3.827, 2.611, 20.692], [1.226, 0.855, 23.012], [9.063, 2.605, 24.113], [10.358, 4.36, 24.482], [10.312, 2.612, 22.527], [9.129, 0.783, 20.334], [7.918, 7.855, 24.537], [1.227, 7.855, 23.009], [9.063, 9.605, 24.112], [2.667, 7.853, 24.535], [10.311, 9.614, 22.526], [10.311, 6.114, 22.526], [3.466, 7.852, 16.118], [1.102, 0.62, 20.922], [4.27, 4.609, 20.179], [4.557, 4.883, 15.84], [2.34, 6.103, 22.723], [8.41, 10.304, 16.441], [6.477, 7.855, 23.011], [1.245, 9.82, 18.679], [6.476, 0.854, 23.011], [8.161, 1.883, 16.487], [7.59, 6.104, 22.725], [10.358, 7.86, 24.482], [3.781, 8.023, 19.96], [3.812, 2.604, 24.113], [5.062, 2.61, 22.529], [5.107, 4.359, 24.484], [5.108, 0.856, 24.483], [5.061, 6.113, 22.528], [7.016, 2.336, 14.73], [6.526, 7.693, 20.987], [8.11, 7.038, 17.634], [7.33, 8.329, 12.204], [10.491, 6.648, 14.429], [3.233, 3.555, 15.204], [4.863, 8.706, 14.995], [1.958, 3.11, 20.196], [5.042, 10.549, 15.898], [6.411, 10.269, 19.718], [10.476, 2.612, 18.295], [6.974, 10.571, 14.82], [5.464, 0.971, 11.99], [10.274, 5.233, 16.821], [1.576, 5.47, 18.88], [6.912, 8.265, 14.277], [8.056, 4.321, 18.484], [9.884, 1.487, 11.607]]}, "run_times": ["melt and quench of 2 cells with the learned potential PET-MAD, 64 runs (162 atoms): 2,057 to 6,083 s each on 4 vCPUs (AMD EPYC, Intel Xeon).", "r²SCAN relaxation in VASP, 128 runs (162 atoms): 1,213 to 7,098 s each on 16 vCPUs (AMD EPYC, Intel Xeon).", "HSE06 single point in VASP, 4 runs (162 atoms): 1,849 to 2,240 s each on 16 vCPUs (AMD EPYC, Intel Xeon)."]}